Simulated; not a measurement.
{"formula": "C6H8FeKN3O10", "space_group": "P2/c", "property": "magnetic ordering temperature, exchange couplings and magnons", "method": {"name": "r²SCAN+U+rVV10 (U = 2.5 eV on Fe) fit to collinear orders' energies, with a classical Monte Carlo", "program": "The DFT code and UppASD 6.0.2", "known_error": "On oxides and fluorides with a U it was mostly too low, and came within a quarter of the measured ordering temperature for 7 of 9 in our first test but only 1 of 11 in a second, where it gave 0.1 to 2 times the measured one, and it was far too high for a ferromagnetic iodide."}, "notes": ["The couplings are from the energies of collinear orders, with the relaxed crystal held. 13 runs were made, in cells of up to 116 atoms. The k-meshes have 10 to 20 points.", "The Curie–Weiss temperature is much rougher than an ordering temperature, and can have the wrong sign where couplings compete.", "A coupling's neighbours are the number of such pairs that an atom of its first site has, on average.", "With the same couplings, quantum spins S would have mean-field and Curie–Weiss temperatures (S + 1)/S times as large as these classical ones.", "With a U the couplings and magnons may still be too strong. Classical spins order too low, which can hide that in the temperature.", "The remaining notes are on the crystal's structure and ground state.", "In our tests on oxides, the gap in r²SCAN with a U missed measured ones by 0.5 eV on average, and was about as often too wide as too narrow.", "r²SCAN+U+rVV10 can choose the wrong magnetic order, or give one to a crystal that really has none."], "caution": "Some of these results are doubtful; see the notes after them.", "structure": {"cell": {"a": 6.964, "b": 8.782, "c": 10.101, "beta": 106.57}, "sites": [["K", "2e", 0, 0.06, 0.25], ["Fe", "2f", 0.5, 0.929, 0.25], ["C", "2f", 0.5, 0.2176, 0.25], ["C", "2f", 0.5, 0.3892, 0.25], ["C", "4g", 0.2844, 0.2952, 0.8973], ["C", "4g", 0.3972, 0.39, 0.8189], ["O", "4g", 0.1123, 0.288, 0.4363], ["O", "4g", 0.1982, 0.3631, 0.971], ["O", "4g", 0.2459, 0.0461, 0.5782], ["O", "4g", 0.2941, 0.1526, 0.8776], ["O", "4g", 0.4007, 0.149, 0.3178], ["N", "2f", 0.5, 0.6905, 0.25], ["N", "4g", 0.3911, 0.4598, 0.3212], ["H", "4g", 0.007, 0.3359, 0.468], ["H", "4g", 0.1963, 0.3646, 0.4107], ["H", "4g", 0.2053, 0.1426, 0.525], ["H", "4g", 0.2686, 0.03, 0.013]], "relaxed_in": "r²SCAN+U+rVV10 (U = 2.5 eV on Fe)", "starting_structure": "a measured one from the Crystallography Open Database"}, "values": {"neel_temperature_K": null, "mean_field_temperature_K": 8.0, "curie_weiss_temperature_K": -9.5, "model_keeps_the_order": true, "magnon_bandwidth_meV": 1.1, "mean_spins_with_what_they_induce_μB": {"Fe": 4.0}, "chief_couplings": [{"pair": "Fe–Fe", "distance_Å": 5.2, "neighbours": 2, "spins": "parallel", "J_meV": -0.1}, {"pair": "Fe–Fe", "distance_Å": 6.96, "neighbours": 2, "spins": "opposed", "J_meV": 0.0}, {"pair": "Fe–Fe", "distance_Å": 7.45, "neighbours": 2, "spins": "opposed", "J_meV": -0.04}, {"pair": "Fe–Fe", "distance_Å": 8.78, "neighbours": 2, "spins": "opposed", "J_meV": -0.96}, {"pair": "Fe–Fe", "distance_Å": 9.07, "neighbours": 2, "spins": "opposed", "J_meV": -0.13}]}, "ground_state": {"method": "r²SCAN+U+rVV10", "program": "dft", "energy_above_hull_meV_per_atom": 115, "magnetic_order": "antiferromagnetic"}, "notes_on_the_results": {"notes": ["They are fitted to E = −Σ J e·e over pairs of unit vectors, so a positive J favours parallel spins. There are 5 couplings, out to 9.1 Å, which take in those of longer bonds. The fit misses the energies by 0.00 meV per spin, where those energies span 2.3 meV per spin.", "All of one atom's couplings add up to: Fe +2.07 meV. In such a sum each counts as positive where it favours this order. In the model, parallel spins lie 2.3 meV per spin above this order, with the structure held.", "In the model this order is stable against every small turn, so no spiral, canting or other order lies lower.", "In a classical Monte Carlo (UppASD) it orders at 2.7 K, against 8.0 K in mean field. In one direction the order has next to no stiffness, so the Monte Carlo's figure depends much on the shape of the sample that was simulated, and isn't given as a value.", "The magnons are from linear spin-wave theory without anisotropy, and long waves travel at 1.3 km/s in the fastest direction and 0.14 in the slowest. But the long waves depend too much on distant couplings for that to be given as a value."]}, "run_times": {"this_property": ["r²SCAN+U+rVV10 single point, 13 runs (spin-polarised): from 23 s (116 atoms, 12 k-points) to 51 s (116 atoms, 10 k-points) on 16 vCPUs (AMD EPYC), summing to 7.7 min.", "UppASD, classical Heisenberg Monte Carlo temperature scan with the model's ground state and spin waves (4 spins and 20 couplings per cell, supercells of some thousands of spins): 31 s on 16 vCPUs (AMD EPYC).", "Together these used 2.2 vCPU-hours."]}}